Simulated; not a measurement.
{"formula": "CaNiH3BP2O10", "space_group": "C2/c", "property": "surface energy and band edges", "of": {"face": "(1 1 -1)", "terminations": ["O (out of HO), with O at 0.50 Å beneath it as cut", "O, with H (out of HO) at 0.36 Å and BO2 at 0.54 Å beneath it as cut"]}, "method": {"name": "r²SCAN+U (U = 2.4 eV on Ni) on a slab, with HSE06 for the band edges that are marked so", "program": "dft", "known_error": "Magnets with a gap are untested, and on ten faces of other crystals ionisation energies were on average 0.8 eV too low in r²SCAN and 0.4 eV off in HSE06, and up to 1.7 and 1.1 too low. No slab in those tests had a U."}, "notes": ["The cut parts groups that share a corner in the crystal, and leaves the bridging O on only one of them. Such a face may bond again in a way that wasn't found, and lie much lower.", "The slab was started in the crystal's magnetic order, and no other was tried at the face.", "The band edges are the crystal's own, and leave out the face's states in the gap, which either side may hold.", "The moments are sizes, for each element's outermost atoms, however deep those lie. Each is within a sphere whose radius is about 0.4 of its atom's shortest bond, so a change in that bond at the face changes the value by that alone.", "The cut isn't flat, but goes round some atoms.", "The slab's two sides differ, so its energy and stress are their means, and any pair of numbers is in the order of the terminations.", "With a U, the d or f electrons at a face may have several states, and no other was sought.", "The slab is bare and stoichiometric. A learned potential (PET-OMat) chose its cut and starting positions, from which r²SCAN+U relaxed it, with its middle held. A reconstruction may have been missed.", "The remaining notes are on the crystal's structure and ground state.", "In our tests on oxides of divalent Mn or Ni, the gap in r²SCAN with a U was mostly too narrow, by up to 1.8 eV.", "r²SCAN+U can choose the wrong magnetic order, or give one to a crystal that really has none."], "caution": "Some of these results are doubtful; see the notes after them.", "values": {"mean_surface_energy_J_per_m2": 0.6, "ionisation_energy_eV": [7.33, 7.24], "electron_affinity_eV": [2.25, 2.16], "ionisation_energy_hse06_eV": [8.02, 7.92], "electron_affinity_hse06_eV": [1.71, 1.61], "filled_surface_states_above_valence_top_eV": 0.17, "empty_surface_states_below_conduction_bottom_eV": 1.5, "mean_tensile_surface_stress_averaged_over_directions_N_per_m": 0.6, "outer_atoms_move_out_from_slab_middle_A": [{"O": 0.02}, {"O": -0.08}], "moment_within_spheres_of_topmost_atoms_μB": [{"Ni": 1.73}, {"Ni": 1.69}], "their_moment_within_spheres_in_the_crystal_μB": [{"Ni": 1.74}, {"Ni": 1.74}]}, "structure": {"cell": {"a": 10.275, "b": 8.308, "c": 9.156, "beta": 116.02}, "sites": [["Ca", "4e", 0, 0.1262, 0.25], ["Ni", "4c", 0.25, 0.25, 0], ["H", "4d", 0.25, 0.25, 0.5], ["H", "8f", 0.0149, 0.3253, 0.5828], ["B", "4e", 0, 0.5254, 0.25], ["P", "8f", 0.2168, 0.0664, 0.673], ["O", "8f", 0.0589, 0.3831, 0.8998], ["O", "8f", 0.1153, 0.4124, 0.2558], ["O", "8f", 0.1573, 0.1902, 0.5291], ["O", "8f", 0.1625, 0.1039, 0.7985], ["O", "8f", 0.1645, 0.1032, 0.1134]], "relaxed_in": "r²SCAN+U (U = 2.4 eV on Ni)", "starting_structure": "a measured one from the Crystallography Open Database", "slab": {"atoms": 108, "thickness_A": 17.5, "surface_cell": {"a": 6.61, "b": 9.29, "gamma": 79.2}}}, "ground_state": {"method": "r²SCAN+U", "program": "dft", "energy_above_hull_meV_per_atom": 0, "magnetic_order": "antiferromagnetic"}, "notes_on_the_results": {"notes": ["Relaxing moves H atoms by up to 2.1 Å, so the values are of a face that has rearranged, and may no longer end as it was cut.", "The surface stress isn't converged with thickness: a thinner slab gives 0.8 N/m.", "The cut breaks 6.6 Ca–O (2.41 to 2.65 Å), 3.3 Ni–O (2.03 to 2.06 Å), 1.7 B–O (1.49 Å) and 1.7 H–O (1.20 Å) bonds per nm², besides 1.7 H···O (2.07 Å) hydrogen bonds, for the two new faces together."]}, "run_times": {"this_property": ["The learned potential PET-OMat, first guess at the structure, which DFT may not use (36 atoms): 8 s on 4 vCPUs (Intel Xeon).", "The learned potential PET-OMat, screening and relaxations of candidate slabs, 8 runs: from 11 s (at most 96 atoms) to 17 min (at most 200 atoms, 10 faces) on 16 vCPUs, summing to 39 min.", "r²SCAN+U single point, 23 runs (spin-polarised): from 11 s (36 atoms, 36 k-points) to 24 min (108 atoms, 81 k-points, cell with vacuum) on 16 vCPUs (Intel Xeon), summing to 1.9 h.", "r²SCAN+U single point, 2 runs (180 atoms, 45 k-points, spin-polarised, cell with vacuum): 19 to 31 min each on 32 vCPUs (Intel Xeon).", "r²SCAN+U relaxation in a fixed cell, 7 runs (spin-polarised, cell with vacuum): from 2.2 min (108 atoms, 4 k-points, 7 steps) to 24 min (180 atoms, 18 k-points, 5 steps) on 16 vCPUs (Intel Xeon), summing to 59 min.", "r²SCAN+U single point with band energies, 4 runs (spin-polarised): from 19 s (36 atoms, 16 k-points, bands at 1 k-point) to 11 min (180 atoms, 6 k-points, bands at 17 k-points, cell with vacuum) on 16 vCPUs (Intel Xeon), summing to 16 min.", "r²SCAN+U single point with band energies (180 atoms, 45 k-points, bands at 17 k-points, spin-polarised, cell with vacuum): 27 min on 32 vCPUs (Intel Xeon).", "HSE06 single point with band energies (36 atoms, 16 k-points, bands at 3 k-points, spin-polarised): 2.4 min on 16 vCPUs (Intel Xeon).", "HSE06 single point, 3 runs (spin-polarised, cell with vacuum): from 2.7 min (72 atoms, 4 k-points) to 19 min (108 atoms, 8 k-points) on 16 vCPUs (Intel Xeon), summing to 35 min.", "Together these used 112 vCPU-hours.", "These runs were for 5 cuts of its faces together."]}}